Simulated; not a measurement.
{"formula": "Sc11Fe4", "space_group": "Fm-3m", "property": "Bader charges", "method": {"name": "r²SCAN, with Bader's analysis of the density", "program": "our DFT code", "known_error": "In our tests on over 100 crystals, our DFT code's and VASP's mean charges of an element differed by 0.01 e in the median, and by about 0.3 e at most, in perchlorates, where our DFT code's match a calculation with all the electrons."}, "notes": ["Sites are numbered by element in the order of the structure's list, and are given only where an element's atoms differ by 0.05 e or more.", "A Bader charge is not an oxidation state: in a salt it's usually smaller, and in an alloy it also counts how the atoms share the space.", "Our own script averages the atoms' charges, and gives any maximum of the density on a bond between two like atoms of a non-metal or metalloid to those atoms.", "Electrons between the atoms, as in an electride, count as an atom's unless the density has a maximum there.", "The remaining notes are on the crystal's structure and ground state.", "r²SCAN puts the magnetic metals Cr, Fe and Co too low in energy beside many of their compounds, so one that has been made can seem unstable, most of all where that element is among its competing phases.", "r²SCAN can give a metal moments that are too large, or that the real one lacks, and can choose the wrong order."], "values": {"mean_charges_e": {"Sc": 1.14, "Fe": -3.13}, "charges_of_unlike_sites_e": {"Sc1": 1.19, "Sc2": 1.08, "Sc3": 1.16, "Fe1": -3.43, "Fe2": -3.29, "Fe3": -3.05}, "mean_basin_volumes_Å3": {"Sc": 14.3, "Fe": 35.7}}, "structure": {"cell": {"a": 13.388}, "sites": [["Sc", "24e", 0.1944, 0, 0], ["Sc", "32f", 0.1582, 0.1582, 0.1582], ["Sc", "32f", 0.3841, 0.3841, 0.3841], ["Fe", "4a", 0, 0, 0], ["Fe", "4b", 0.5, 0.5, 0.5], ["Fe", "24d", 0, 0.25, 0.25]], "relaxed_in": "r²SCAN", "starting_structure": "a guess, made by putting other elements into another crystal's structure, and relaxing or resizing it with learned potentials"}, "ground_state": {"method": "r²SCAN", "program": "our DFT code", "energy_above_hull_meV_per_atom": 92, "magnetic_order": "ferrimagnetic"}, "run_times": {"this_property": ["Our DFT code, r²SCAN single point with Bader charges (30 atoms, 6×6×6 k-mesh, spin-polarised): 3.4 min on 16 vCPUs (Intel Xeon)."]}}